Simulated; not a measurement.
{"formula": "SrRh(PO4)2", "space_group": "C2/m", "property": "refractive index and optical absorption", "method": {"name": "r²SCAN by independent particles, moved to HSE06's gap, without excitons, local fields, phonons or spin–orbit coupling", "program": "dft", "known_error": "We have no test on magnets, and in our tests on 54 other crystals with direct gaps over 1.2 eV, it missed the refractive index measured below the gap by 3% on average."}, "notes": ["The onsets share the error of HSE06's gap. In our one test on a magnet of a 4d or 5d metal HSE06's gap was about 2 eV wider than the measured one, and in 44 magnetic insulators of 3d metals it missed by 0.7 eV on average.", "The remaining notes are on the crystal's structure and ground state.", "r²SCAN can choose the wrong magnetic order, or give one to a crystal that really has none."], "caution": "Some of these results are doubtful; see the notes after them.", "values": {"refractive_index_at_long_wavelengths": 2.08, "electronic_permittivity": 4.31, "refractive_index_at_589_nm": 2.48, "refractive_index_at_589_nm_by_polarisation": {"at 3° from c": 1.97, "along b": 2.19, "nearly perpendicular to the bc plane": 3.12}, "birefringence_at_long_wavelengths": 0.388, "birefringence_at_589_nm": 1.142, "abbe_number": null, "onset_of_direct_absorption_at_1_per_μm_eV": 1.58, "onset_above_band_gap_eV": 0.0, "onset_of_direct_absorption_at_10_per_μm_eV": 2.19, "direct_absorption_at_589_nm_per_μm": 4.8, "efficiency_of_an_ideal_solar_cell_0.5_μm_thick_by_direct_absorption_percent": 28.9}, "structure": {"cell": {"a": 7.87, "b": 5.214, "c": 7.436, "beta": 94.79}, "sites": [["Sr", "2a", 0, 0, 0], ["Rh", "2c", 0, 0, 0.5], ["P", "4i", 0.3722, 0, 0.712], ["O", "4i", 0.2444, 0, 0.5418], ["O", "4i", 0.3039, 0, 0.8953], ["O", "8j", 0.0162, 0.2555, 0.3007]], "relaxed_in": "r²SCAN", "starting_structure": "a calculated one from the Alexandria database"}, "ground_state": {"method": "r²SCAN", "program": "dft", "energy_above_hull_meV_per_atom": 28, "magnetic_order": "antiferromagnetic"}, "notes_on_the_results": {"notes": ["Every transition is moved up by 1.39 eV, which makes the least direct gap 1.58 eV, as in HSE06. That is also its band gap.", "The transition across r²SCAN's least direct gap is forbidden or nearly so: its Kane energy 2|p|²/m is under 0.01 eV. No transition at that point up to 3.0 eV higher has a mean Kane energy of 1 eV.", "Some polarisation reaches 1 per μm at 1.58 eV, and at 2.53 eV all of them do, a spread of 0.94 eV. The first polarisation lies at 36° from a and the last along c, 51° apart.", "Up to 9 eV, the mean ε₂, smoothed, has 5 peaks, of which the lowest in energy and the most prominent are 3.6 at 2.4 eV, 2.2 at 3.5 eV, 3.1 at 6.0 eV and 2.9 at 6.8 eV.", "Light of 589 nm lies above the direct gap, so the index there is the real part of a complex one, which we haven't tested and which can change fast with the wavelength. The mean index doesn't rise from 656 nm to 486, where it is 2.23 and 1.61, so it has no Abbe number.", "Sunlight (AM1.5G) offers 26.0 mA/cm² above the band gap of 1.58 eV, of which a film 500 nm thick on a mirror, with no reflection at its front, absorbs 24.5. With only the radiative loss of a perfect absorber with that gap, a film's efficiency would be 28.9%. That is as uncertain as the absorption near the edge.", "The shift exceeds the gap that it corrects, so the strength of the absorption near the edge is uncertain. Where that absorption is strong, the index is uncertain too, even at long wavelengths. In a magnet one shift for all transitions is crude, and those within an ion's own shell, which colour many such crystals, are missing.", "HSE06 can hold up moments and open a false gap in a compound of a 4d or 5d metal that is really a metal, as many ruthenates and molybdates are.", "The remaining notes are on the crystal's structure and ground state.", "Without a U, the gap in r²SCAN of a compound with moments on an open d shell can be several times too narrow.", "The ground state leaves out spin–orbit coupling, which is strong on Rh, and can change or remove the moments, and with them the order and any gap."]}, "run_times": {"this_property": ["HSE06 single point with band energies (24 atoms, 36 k-points, bands at 4 k-points, spin-polarised): 75 s on 16 vCPUs (AMD EPYC).", "r²SCAN single point with independent-particle optics, 2 runs (24 atoms, 128 k-points, spin-polarised): 29 s (1 k-point for the optics, 48 empty bands) and 9.8 min (88 empty bands) on 16 vCPUs (AMD EPYC).", "Together these used 3.1 vCPU-hours."]}}